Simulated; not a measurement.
{"formula": "Na3AlF6", "space_group": "P2_1/c", "property": "the electronic and static permittivities, Born charges and optical vibrations at Γ", "method": {"name": "the dielectric response, starting from the crystal as relaxed in PBE0", "program": "our DFT code", "run_in": "PBE0", "as_run": ["Our DFT code calculated the response to a field and the vibrations at Γ by perturbation theory in PBE0, for the relaxed crystal. The force constants come from a coarser k-mesh than usual, and are corrected by the change that r²SCAN shows between the two."], "by_quantity": ["birefringence: PBE0, of the electrons alone, at long wavelengths; in size", "refractive index: PBE0, of the electrons alone, at long wavelengths"], "in_general": "Perturbation theory gives the electronic permittivity and, except in most magnets, the Born charges. Where it can't take the ground state's functional, another stands in. Harmonic vibrations give the ions' part. Against measurements, r²SCAN's electronic permittivity was typically 5% off (HSE06's 2%), at worst 31% high or 66% low, and the top frequency 3%. Across 120 crystals, r²SCAN's static permittivity was typically 4% off below 20, and 21% above. Our DFT code gives the electrons' response and force constants. A repeat uses VASP. Our own scripts take slopes where runs give only forces or Berry phases, impose symmetry and sum rules, find the modes, and apply Gonze and Lee's formulas."}, "notes": ["Our DFT code calculated the response to a field and the vibrations at Γ by perturbation theory in PBE0, for the relaxed crystal. The force constants come from a coarser k-mesh than usual, and are corrected by the change that r²SCAN shows between the two."], "structure": {"cell": {"a": 5.406, "b": 5.616, "c": 9.468, "beta": 124.65}, "sites": [["Na", "2a", 0, 0, 0], ["Na", "4e", 0.2299, 0.0548, 0.7462], ["Al", "2d", 0.5, 0, 0.5], ["F", "4e", 0.1802, 0.1747, 0.452], ["F", "4e", 0.269, 0.733, 0.4331], ["F", "4e", 0.3905, 0.0487, 0.2821]], "relaxed_in": "PBE0", "starting_structure": "a measured one from the Crystallography Open Database"}, "values": {"electronic_permittivity": 1.79, "static_permittivity": 6.8, "refractive_index": 1.34, "birefringence": 0.002, "lowest_optical_vibration_at_Γ_in_cm⁻¹": 79, "highest_vibration_at_Γ_without_the_longitudinal_shift_in_cm⁻¹": 619, "highest_vibration_at_Γ_with_the_longitudinal_shift_in_cm⁻¹": 677}, "notes_on_the_results": {"notes": ["Electronic permittivity ε∞, with the ions held: 1.79 along b, and from 1.79 to 1.80 in the plane of a and c, with a mean of 1.79. Well below the gap and above the vibrations, the mean gives a refractive index of 1.340, and the birefringence is 0.002.", "Born charges in e, as means over directions: Na1 +1.06, Na2 +1.07, Al +2.71, F1 −0.99 (principal values −1.24, −0.87 and −0.85), F2 −0.99 (principal values −1.27, −0.87 and −0.84), F3 −0.98 (principal values −1.25, −0.88 and −0.82).", "Static permittivity, with the ions free and the cell held: 5.61 along b, and from 5.60 to 9.26 in the plane of a and c, with a mean of 6.82. Of the 5.03 that the ions add to the mean, 1.35 comes from the vibration at 87 cm⁻¹ (kinetic energy 64% F, 24% Na and 12% Al), 0.66 from that at 170 cm⁻¹ (52% Na and 45% F) and 0.47 from that at 152 cm⁻¹ (66% Na and 26% F). The polar vibrations' mean frequency, weighted by what each adds and taken over inverse squares, is 131 cm⁻¹.", "Optical vibrations at Γ, without the longitudinal shift, run from 79 to 619 cm⁻¹, and number 57. The lowest one's kinetic energy is 73% F and 27% Na, and the highest one's 65% Al and 34% F. With the field that a long polar wave brings, the highest frequency in any direction is 677 cm⁻¹, and that vibration's kinetic energy is 60% Al and 38% F."]}, "run_times": {"this_calculation": ["Our DFT code, PBE0 DFPT Γ-point phonons with their ground state (20 atoms, 18 k-points): 17 min on 16 vCPUs (AMD EPYC).", "Our DFT code, r²SCAN DFPT Γ-point phonons with their ground state, 2 runs (20 atoms): 2.0 min (18 k-points) and 5.6 min (36 k-points) on 16 vCPUs (Intel Xeon).", "Our DFT code, PBE0 single point (20 atoms, 12 k-points): 20 s on 16 vCPUs (Intel Xeon).", "Our DFT code, PBE0 DFPT permittivity and Born charges with their ground state (20 atoms, 12 k-points): 1.9 min on 16 vCPUs (AMD EPYC).", "Together these used 7.0 vCPU-hours."]}}